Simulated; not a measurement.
{"formula": "Ag6MgS4", "space_group": "P4_2/nmc", "property": "effective masses", "method": {"name": "r²SCAN without spin–orbit coupling or phonons, as the bare bands' conductivity masses, averaged over each edge's carriers at 300 K", "program": "The DFT code and BoltzTraP2 26.3.1", "known_error": "In our tests against HSE06 with spin–orbit coupling, r²SCAN's mean masses were 8% off for the electrons of 12 semiconductors and 13% off for the holes of nine, which were mostly too light."}, "notes": ["A carrier's mass is the harmonic mean over directions.", "The distance to the next band is the least at one k-point, among the states within 0.1 eV of the edge.", "Coordinates of k are in the reciprocal axes of the conventional cell.", "The remaining notes are on the crystal's structure and ground state.", "r²SCAN puts Cu's and Ag's filled d levels too high, so such a compound's gap is typically 0.6 to 1.1 eV too narrow, and can close."], "structure": {"origin_choice": 2, "cell": {"a": 8.594, "c": 6.424}, "sites": [["Ag", "4d", 0.25, 0.25, 0.1167], ["Ag", "8f", 0.5659, 0.4341, 0.25], ["Mg", "2a", 0.75, 0.25, 0.75], ["S", "8g", 0.25, 0.5184, 0.0386]], "relaxed_in": "r²SCAN", "starting_structure": "a calculated one from the Alexandria database"}, "values": {"electron_mass_mₑ": 0.27, "electron_masses_by_direction_mₑ": {"in the ab plane": 0.28, "along c": 0.27}, "electron_density_of_states_mass_mₑ": 0.26, "effective_density_of_conduction_states_at_300_K_per_cm3": 3.4e+18, "conduction_bottom_at": "Γ", "distance_to_the_next_conduction_band_eV": 1.22, "hole_mass_mₑ": 0.93, "hole_masses_by_direction_mₑ": {"in the ab plane": 0.7, "along c": 2.8}, "hole_density_of_states_mass_mₑ": 1.6, "effective_density_of_valence_states_at_300_K_per_cm3": 4.9e+19, "valence_top_at": "near k = (0, 0, 0.25)", "distance_to_the_next_valence_band_eV": 0.15}, "ground_state": {"method": "r²SCAN", "program": "dft", "energy_above_hull_meV_per_atom": 49, "magnetic_order": "none"}, "run_times": {"this_property": ["r²SCAN single point with band energies, 6 runs (22 atoms, 54 k-points): from 13 s (bands at 24 k-points) to 69 s (bands at 320 k-points) on 16 vCPUs (AMD EPYC), summing to 3.4 min.", "BoltzTraP2, band interpolation and Boltzmann transport (22 atoms, 4 bands, 328 irreducible k-points): 10 s on 4 vCPUs (AMD EPYC).", "Together these used 55 vCPU-minutes."]}}